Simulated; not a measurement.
{"formula": "InAs", "space_group": "F-43m", "property": "point defect", "of": {"defect": "Sr on In's site"}, "method": {"name": "r²SCAN+rVV10 supercell at one k-point, searched from several starting structures in PBEsol, corrected for its size, and set against HSE06's band edges, with the energies of the states that are stable or nearly so from a larger supercell of 128 atoms", "program": "VASP 6.6.1, with our DFT code for the band edges and the permittivity, and pydefect 0.10.1 for the correction", "known_error": "Twenty-four acceptors' levels were 0.26 eV from measured ones on average, and mostly too deep; formation energies were 0.5 eV off for Schottky and Frenkel pairs, nearly all in halides, and a like calculation of neutral oxygen vacancies was 0.8 eV off; those tests had no larger supercell, with which 21 acceptors' error fell from 0.22 to 0.16 eV. This method failed a later check on impurities in Ge, which was that check's only host with a gap under 1 eV. It missed 7 of 21 measured levels, and we allowed at most a fifth. With each missed one put at a band edge, it was off by 24% of the gap on average, and a guess of mid-gap by 23%. That leaves out 9 more, which it hadn't settled or hadn't been run for."}, "caution": "Some of these results are doubtful; see the notes after them.", "structure": {"cell": {"a": 6.082}, "sites": [["In", "4a", 0, 0, 0], ["As", "4c", 0.25, 0.25, 0.25]], "relaxed_in": "r²SCAN+rVV10", "starting_structure": "a measured one from the Crystallography Open Database"}, "values": {"host_band_gap_eV": 0.43, "stable_charges": [0, -1], "transition_levels": [{"charges": "0/-1", "above_valence_band_eV": 0.38, "below_conduction_band_eV": 0.05}], "formation_energy_with_fermi_level_at_valence_band_top_eV": {"+1": 2.27, "0": 2.25, "-1": 2.62}, "formation_energy_with_fermi_level_in_mid_gap_eV": 2.25, "growth_for_these_energies": {"favours_the_defect": "most", "chemical_potentials_from_elements_at_0_K_eV": {"Sr": -2.64, "In": -0.61}, "in_equilibrium_with": ["solid SrAs₃ from the Materials Project", "solid Sr₃In₂As₄ (structure by analogy)"]}, "unpaired_electrons": {"0": 1, "-1": 0}}, "ground_state": {"method": "r²SCAN+rVV10", "program": "our DFT code", "energy_above_hull_meV_per_atom": 0, "magnetic_order": "none"}, "notes_on_the_results": {"notes": ["Charges from +1 to −1 were calculated, in a supercell of 54 atoms whose images lie 12.9 Å apart. There, at one mean-value k-point, away from Γ, VASP relaxed ten defect structures with PBEsol, and then, with r²SCAN+rVV10, the best at each charge that the defect held. A relaxation stops, often at its first step in the second functional, once it is predicted to gain under 4 meV more in the first or 8 meV in the second, and that gain is counted. One that runs out of steps may have up to 50 meV left. The size correction (after Kumagai and Oba) uses a static permittivity of 14.9, from our DFT code's perturbation theory with r²SCAN. That functional gives this crystal a direct gap of only 0.15 eV, so the permittivity is a rough one, from a coarse k-mesh that avoids the points of high symmetry.", "Aligned by the mean electrostatic potential, HSE06's valence-band top lies 0.14 eV below r²SCAN+rVV10's, and its conduction-band bottom 0.16 eV above r²SCAN+rVV10's, whose gap is 0.13 eV with the supercell's settings. Unless it is said below, a deep level stays put while those edges move, so its depth changes by that edge's shift.", "With r²SCAN+rVV10, VASP also relaxed the states that are stable or nearly so in a larger supercell, of 128 atoms whose images lie 17.2 Å apart, and corrected them likewise. That changed their energies by +0.54 eV at +1, +0.14 eV at 0 and −0.02 eV at −1. The results include those changes, while the structures and any other state's energy are the first cell's. Counting from the valence-band top, the first cell alone gave (+1/0) at 0.38 eV. A still larger cell might move (0/−1) and the formation energy by up to as much again, either way.", "No positive state was found to be stable in the gap (though the crossing (+1/0) lies only 0.03 eV inside the valence band).", "At a charge of −1, it has 4 As at 2.91 to 3.03 Å, where In had 4 As at 2.63 Å, and lies 1.0 Å off the site, and one As atom has moved 1.3 Å away from the defect's site. At a charge of 0, with one unpaired electron and 69% of the atoms' spin on three As, it has 4 As at 2.89 to 3.06 Å, where In had 4 As at 2.63 Å, and lies 1.1 Å off the site, and one As atom has moved 1.1 Å away from the defect's site.", "The level (0/−1) lies inside r²SCAN's own conduction band, and would leave the gap if it moved with that edge to HSE06's. The level (0/−1) lies so near the conduction-band bottom that the charge −1 may not be stable. At a charge of +1 the larger supercell changed the energy by far more than is usual, so the two cells may have relaxed to different structures, and the energies and levels there are less sure. Only the nearest neighbours are listed, so longer bonds may be left out.", "The functionals r²SCAN+rVV10 and HSE06 agree that this defect can turn negative (an acceptor level), but not on whether it can also turn positive (a donor level): in r²SCAN+rVV10 it is stable at a charge of 0 and −1; in HSE06 at +1, 0 and −1. A level counts here however deep it is, and needn't dope the crystal. The one level that can be compared is (0/−1): r²SCAN+rVV10 and HSE06 put it 88% and 91% of the way up their gaps, and differ by 3% of the gap. These results aren't independent: the hybrid starts from r²SCAN+rVV10's structures and spins and tries no other charge, and r²SCAN+rVV10 takes HSE06's band edges. The defect wasn't calculated in DD-RSH-CAM.", "Across a series of dopants on In's site in this crystal, r²SCAN+rVV10 and HSE06 only partly agree on the trend of the levels that both give as values. Among 14 dopants, 27 pairs of those levels have the same charges and lie at least 5% of the gap apart in some functional, and both put 20 of these pairs in the same order. That leaves out any level that one of them doesn't settle, on which they may agree less. On whether a dopant can turn positive, negative, both or neither anywhere in the gap, they agree for 20 of the 21 whose stable charges both give. DD-RSH-CAM has too few of those levels to be compared.", "The remaining notes are on the crystal's structure and ground state.", "In r²SCAN+rVV10, a gap as narrow as this crystal's is often half the real one, or less."]}, "run_times": {"this_property": ["Our DFT code, r²SCAN single point, 2 runs (2 atoms): 2 s (6×6×6 k-mesh) and 6 s (9×9×9 k-mesh) on 4 vCPUs (AMD EPYC 9R45).", "Our DFT code, r²SCAN single point with band energies, 4 runs (2 atoms, 7×7×7 k-mesh): from 3 s (bands at 2 k-points) to 5 s (bands at 4 k-points) on 4 vCPUs, summing to 16 s.", "Our DFT code, HSE06 single point with band energies, 2 runs (2 atoms, 7×7×7 k-mesh): 5 s (bands at 1 k-point) and 17 s (bands at 2 k-points) on 16 vCPUs (AMD EPYC).", "Our DFT code, r²SCAN DFPT permittivity and Born charges with their ground state (2 atoms, 5×5×5 k-mesh): 16 s on 4 vCPUs (Intel Xeon Platinum 8488C).", "Our DFT code, r²SCAN DFPT Γ-point phonons with their ground state (2 atoms, 5×5×5 k-mesh): 31 s on 4 vCPUs (Intel Xeon Platinum 8259CL).", "pydefect, finite-size charge corrections, 14 runs: 2 s each on 4 vCPUs, summing to 28 s.", "Its runs, timed or not, include those on the perfect crystal, and any on an element, but not those behind its hull of competing phases."]}}